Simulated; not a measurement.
{"material": "amorphous B₆₄H₁₆Si₁₂C₈ at 2.343 g/cm³", "family": "covalent amorphous films", "design": {"base": "B", "second": "H", "second_percent": 16, "third": "C", "third_percent": 8, "fourth": "Si", "fourth_percent": 12, "packing": 101}, "nominal_atomic_percent": {"B": 64.0, "C": 8.0, "H": 16.0, "Si": 12.0}, "method": "One cell of this glass, which learned potentials quenched from the melt and DFT then relaxed. One cell's values scatter about the glass's. Springs hindered gas molecules from forming while it was hot, and where there is Si they also hinder any O from bonding to C or H. The density is an input. So fast a quench leaves far more dangling bonds than a real film has, and the composition may really crystallise or unmix. VASP then calculated the cells in r²SCAN+rVV10 at one k-point, without spin. A cell counts as relaxed if no force is over 0.15 eV/Å. A learned potential proposes how the ions follow a strain or a field, and directions in which it slides are pinned. That can leave one cell's modulus a fifth too high. The moduli are Voigt's averages, an upper bound. Neighbours are counted within 0.4 Å of the sum of their covalent radii but not across four-membered rings, and their means are over the atoms other than hydrogen. The mean bond length averages each kind of bond's median, and leaves out bonds to hydrogen. The formation energy is from the elements' crystals and molecules, whose runs had their own cutoff and k-meshes, with no correction. The electrons' responses are plain r²SCAN's. The spectrum is of independent electrons on a finer mesh, with the empty bands raised by HSE06's shift. The index is at 633 nm, from ε∞ in a finite field, with that spectrum's dispersion. A defect's absorption can pull a cell's index below √ε∞.", "check_against_measurements": {"summary": "Against measurements on deposited films, at their measured densities, this method's mean error, and its root-mean-square error in a change, were: Young's modulus 15% high and 31% (9 cases, and 4 with no value); index 31% high and 76% (10 cases, and 7 with no value); dielectric constant κ 4% low and 23% (13 cases, and 1 with no value). Over amorphous materials of all sorts, they were 1% high and 2% for 50 bond lengths, and 1% high and 13% for 53 coordination numbers. The index did no better than predicting no change. No formation energy or thermal conductivity was compared.", "properties": {"Young's modulus": {"bar": "missed, with an error in a change of 31%, against a bar of 22% and 143% for predicting no change", "least_change_taken_as_resolved": "37%"}, "dielectric constant κ": {"bar": "missed, with an error in a change of 23%, against a bar of 15% and 40% for predicting no change", "least_change_taken_as_resolved": "27%"}, "mean bond length": {"bar": "missed, with an error in a change of 2.7% among films, against a bar of 2% and 22% for predicting no change", "least_change_taken_as_resolved": "4%"}, "mean coordination number": {"bar": "missed, with an error in a change of 13% (15% among films), against a bar of 10% and 69% for predicting no change", "least_change_taken_as_resolved": "17%"}}, "failed": {"refractive index": "an error in a change of 76%, against a bar of 3.5% and 18% for predicting no change"}}, "atoms_in_the_cell": {"B": 72, "C": 9, "H": 18, "Si": 13}, "density_g_per_cm3": 2.343, "youngs_modulus_gpa": 282.435, "mean_coordination": 5.532, "mean_bond_length_angstrom": 1.828, "formation_energy_ev_per_atom": 0.195, "pressure_gpa": 1.912, "bulk_modulus_gpa": 158.177, "shear_modulus_gpa": 117.446, "failures": [], "structure_from_the_learned_potential": {"cubic_cell_side_angstrom": 9.654, "positions_angstrom": {"B": [[9.326, 1.407, 1.915], [3.674, 4.124, 1.964], [4.939, 4.993, 6.207], [3.523, 0.489, 7.732], [7.115, 8.734, 4.346], [7.511, 8.95, 2.321], [9.224, 5.821, 5.611], [3.151, 7.658, 6.537], [1.871, 8.32, 5.613], [4.22, 6.134, 1.957], [4.484, 0.344, 4.935], [6.271, 5.768, 8.862], [5.457, 7.312, 1.453], [0.556, 4.054, 0.865], [1.792, 0.516, 8.576], [3.162, 9.57, 6.021], [1.651, 8.439, 9.245], [0.778, 4.146, 6.875], [2.74, 7.313, 8.255], [7.385, 0.625, 5.195], [0.388, 8.519, 6.686], [1.771, 4.137, 2.07], [5.999, 9.411, 5.552], [4.626, 4.981, 3.211], [0.692, 7.398, 8.172], [0.928, 3.722, 8.764], [0.322, 9.089, 8.419], [6.625, 5.037, 5.642], [8.523, 1.926, 3.27], [7.394, 7.15, 1.613], [8.613, 9.04, 9.34], [5.901, 1.506, 5.251], [3.234, 6.135, 3.619], [2.733, 3.489, 4.608], [4.465, 0.153, 3.2], [8.212, 7.362, 9.612], [1.31, 0.251, 5.795], [6.607, 0.395, 1.304], [1.468, 5.607, 3.084], [4.437, 3.869, 7.428], [6.794, 1.706, 3.682], [7.192, 8.446, 8.651], [0.399, 5.356, 9.53], [7.841, 3.991, 6.666], [5.367, 8.65, 4.122], [7.077, 3.222, 8.173], [1.33, 3.935, 3.725], [5.559, 4.035, 8.937], [7.498, 3.242, 3.293], [8.71, 8.315, 1.274], [2.065, 5.118, 4.806], [2.541, 2.925, 2.939], [8.309, 0.334, 1.101], [4.131, 3.318, 3.576], [7.288, 0.496, 9.295], [7.952, 5.548, 8.049], [4.722, 5.381, 8.11], [1.48, 5.563, 1.223], [6.248, 6.183, 6.989], [2.503, 6.709, 2.057], [3.188, 9.083, 9.059], [3.128, 5.702, 0.709], [8.086, 0.309, 3.679], [4.967, 1.791, 3.789], [0.523, 0.665, 7.259], [5.703, 8.869, 2.25], [5.55, 1.179, 2.281], [8.897, 1.772, 7.214], [1.531, 6.98, 6.733], [3.865, 4.819, 4.795], [4.074, 8.519, 7.719], [2.166, 1.174, 6.963]], "C": [[7.753, 1.816, 8.406], [6.524, 7.096, 0.132], [1.067, 5.563, 6.071], [7.84, 5.86, 2.41], [7.882, 5.572, 6.47], [7.183, 4.469, 9.204], [9.161, 6.362, 8.801], [3.354, 5.933, 8.8], [9.165, 3.176, 6.369]], "H": [[4.382, 1.276, 7.996], [5.039, 7.541, 4.292], [2.614, 5.271, 8.338], [9.469, 7.719, 3.728], [4.857, 1.806, 1.35], [0.063, 2.936, 8.549], [0.115, 8.017, 1.839], [1.754, 7.986, 4.488], [3.653, 9.532, 0.452], [8.447, 2.095, 9.219], [7.593, 7.701, 4.657], [3.376, 9.543, 2.813], [7.445, 3.284, 1.976], [2.661, 2.59, 5.379], [3.874, 6.942, 5.96], [8.204, 0.911, 6.062], [8.991, 8.262, 6.194], [3.401, 7.167, 4.131]], "Si": [[8.238, 4.472, 1.187], [5.43, 8.747, 9.593], [1.647, 1.181, 2.161], [2.528, 3.125, 7.296], [0.359, 0.814, 4.104], [1.733, 8.482, 1.538], [2.031, 2.203, 9.644], [9.341, 3.243, 4.498], [6.044, 8.173, 7.076], [9.283, 6.253, 3.629], [5.957, 3.123, 6.399], [4.268, 3.041, 0.466], [6.603, 5.004, 3.635]]}}, "structure_relaxed_by_dft": {"cubic_cell_side_angstrom": 9.654, "positions_angstrom": {"B": [[9.333, 1.406, 1.87], [3.625, 4.113, 1.959], [4.915, 4.965, 6.181], [3.539, 0.373, 7.663], [7.05, 8.741, 4.243], [7.564, 9.032, 2.353], [9.193, 5.883, 5.597], [3.26, 7.857, 6.578], [1.891, 8.311, 5.624], [4.199, 6.203, 1.944], [4.436, 0.386, 4.868], [6.244, 5.761, 8.882], [5.46, 7.307, 1.494], [0.602, 4.033, 0.872], [1.813, 0.48, 8.596], [3.052, 0.036, 5.871], [1.651, 8.44, 9.294], [0.802, 4.149, 6.827], [2.704, 7.293, 8.329], [7.37, 0.596, 5.212], [0.405, 8.52, 6.685], [1.73, 4.087, 2.101], [5.953, 9.413, 5.538], [4.626, 4.984, 3.178], [0.788, 7.354, 8.214], [0.943, 3.692, 8.793], [0.33, 9.099, 8.441], [6.578, 5.092, 5.6], [8.507, 1.93, 3.2], [7.353, 7.172, 1.634], [8.61, 9.022, 9.341], [5.891, 1.531, 5.25], [3.232, 6.143, 3.653], [2.76, 3.454, 4.599], [4.485, 0.201, 3.141], [8.237, 7.344, 9.603], [1.287, 0.286, 5.778], [6.589, 0.409, 1.334], [1.438, 5.599, 3.106], [4.377, 3.88, 7.422], [6.808, 1.759, 3.696], [7.195, 8.409, 8.633], [0.455, 5.292, 9.481], [7.846, 4.018, 6.681], [5.309, 8.662, 4.088], [7.058, 3.202, 8.186], [1.342, 3.922, 3.787], [5.514, 4.017, 8.921], [7.55, 3.284, 3.353], [8.697, 8.31, 1.284], [2.062, 5.101, 4.822], [2.52, 2.897, 2.944], [8.293, 0.347, 1.071], [4.14, 3.34, 3.539], [7.24, 0.456, 9.272], [8.005, 5.504, 8.032], [4.708, 5.389, 8.103], [1.528, 5.513, 1.265], [6.215, 6.194, 6.951], [2.483, 6.706, 2.102], [3.233, 9.086, 9.133], [3.142, 5.633, 0.747], [8.088, 0.352, 3.715], [4.982, 1.816, 3.766], [0.504, 0.617, 7.238], [5.826, 8.731, 2.361], [5.634, 1.271, 2.308], [8.847, 1.72, 7.165], [1.505, 7.014, 6.726], [3.834, 4.839, 4.791], [4.152, 8.387, 7.967], [2.195, 1.151, 6.964]], "C": [[7.712, 1.79, 8.392], [6.546, 7.071, 0.122], [1.039, 5.597, 6.069], [7.828, 5.889, 2.421], [7.833, 5.601, 6.462], [7.158, 4.459, 9.172], [9.167, 6.306, 8.813], [3.346, 5.909, 8.823], [9.109, 3.181, 6.366]], "H": [[4.437, 1.158, 7.835], [4.947, 7.564, 4.264], [2.6, 5.261, 8.339], [9.427, 7.758, 3.757], [4.997, 1.896, 1.275], [0.047, 2.965, 8.543], [0.101, 8.005, 1.867], [1.789, 7.967, 4.499], [3.682, 9.575, 0.52], [8.412, 2.078, 9.2], [7.523, 7.7, 4.559], [3.46, 9.564, 2.629], [7.511, 3.313, 1.97], [2.777, 2.544, 5.358], [3.991, 7.184, 5.937], [8.151, 0.787, 6.163], [9.004, 8.227, 6.197], [3.374, 7.159, 4.191]], "Si": [[8.249, 4.518, 1.195], [5.411, 8.681, 9.615], [1.646, 1.111, 2.205], [2.466, 3.121, 7.242], [0.34, 0.85, 4.125], [1.72, 8.475, 1.585], [2.034, 2.191, 9.621], [9.344, 3.215, 4.495], [6.029, 8.167, 7.063], [9.28, 6.278, 3.621], [5.922, 3.123, 6.42], [4.245, 3.031, 0.48], [6.599, 5.015, 3.603]]}}, "run_times": ["melt and quenches on learned NEPs in LAMMPS, and an anneal on PET-MAD-S 1.6, 6 runs (112 to 113 atoms): 10,174 to 10,470 s each on 4 vCPUs (AMD EPYC).", "r²SCAN+rVV10 relaxation in VASP, 6 runs (112 to 113 atoms): 394 to 1,111 s each on 16 vCPUs (AMD EPYC, Intel Xeon).", "r²SCAN response to a field in VASP, with no result, 2 runs: 45 to 1,455 s each on 16 vCPUs (AMD EPYC, Intel Xeon).", "r²SCAN+rVV10 elastic constants in VASP, 6 runs (112 to 113 atoms): 594 to 1,712 s each on 16 vCPUs (AMD EPYC, Intel Xeon).", "HSE06 levels in VASP, 4 runs (112 to 113 atoms): 44 to 62 s each on 16 vCPUs (AMD EPYC).", "r²SCAN optical spectrum in VASP, 4 runs (112 to 113 atoms): 221 to 286 s each on 16 vCPUs (AMD EPYC, Intel Xeon).", "r²SCAN response to a field in VASP, 2 runs (112 to 113 atoms): 422 to 734 s each on 16 vCPUs (AMD EPYC, Intel Xeon).", "r²SCAN+rVV10 force constants in VASP, 2 runs (112 to 113 atoms): 467 to 645 s each on 16 vCPUs (AMD EPYC)."]}